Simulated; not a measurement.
{"material": "amorphous Sn₆₅In₂₀W₁₅ oxide", "family": "amorphous oxide semiconductors", "design": {"base": "Sn", "second": "In", "second_percent": 20, "third": "W", "third_percent": 15, "fourth": null, "fourth_percent": 0}, "nominal_atomic_percent": {"In": 6.56, "O": 67.21, "Sn": 21.31, "W": 4.92}, "method": "One cell of this glass, which learned potentials quenched from the melt and DFT then relaxed. One cell's values scatter about the glass's. Springs kept the hot anions from pairing. So fast a quench leaves more disorder than a real glass has, and the composition may really crystallise or unmix. VASP then calculated the cells in r²SCAN+rVV10 at one k-point, without spin. A cell counts as relaxed if no force is over 0.15 eV/Å. A learned potential proposes how the ions follow a strain or a field, and directions in which it slides are pinned. That can leave one cell's modulus a fifth too high. The moduli are Voigt's averages, an upper bound. Neighbours are counted within 1.32 times the cation's usual distance to its three nearest anions, and their means are over the cations. The mean bond length averages each kind of bond's median. The formation energy is from the elements' crystals and molecules, whose runs had their own cutoff and k-meshes, with no correction. The electrons' responses are plain r²SCAN's. ε∞ is from our DFT code, by perturbation theory on a 3×3×3 mesh, with the cells as VASP had relaxed them. The ions' part of κ is VASP's, with Born charges from a finite field at one k-point. The spectrum is VASP's, of independent electrons on a 3×3×3 mesh, with the empty bands raised by HSE06's shift. Tauc's line is fitted where α is 30,000 to 200,000 per cm, and no gap is given where it ends well below the cells' lowest transitions. The index is at 633 nm, from our DFT code's ε∞, with that spectrum's dispersion.", "check_against_measurements": {"summary": "Against measurements on dense films and bulk glasses of oxides and oxynitrides, this method's mean error, and its root-mean-square error in a change, were: density 1% low and 5% (45 cases); Young's modulus 18% low and 21% (29 cases); index 1% high and 3% (34 cases); dielectric constant κ 3% low and 37% (76 cases); Tauc gap 13% low and 23% (31 cases, and 1 with no value). Over amorphous materials of all sorts, they were 1% high and 2% for 50 bond lengths, and 1% high and 13% for 53 coordination numbers. No formation energy or thermal conductivity was compared. Those cases had ε∞ from VASP's finite field at one k-point, so the index and κ with our DFT code's ε∞ haven't been compared with measurements.", "properties": {"density": {"bar": "met", "least_change_taken_as_resolved": "12%"}, "Young's modulus": {"bar": "missed, with an error in a change of 21% (23% among films), against a bar of 11% and 64% for predicting no change", "least_change_taken_as_resolved": "26%"}, "refractive index": {"bar": "missed, with an error in a change of 4.1% among films, against a bar of 3.5% and 19% for predicting no change", "least_change_taken_as_resolved": "7%"}, "dielectric constant κ": {"bar": "missed, with an error in a change of 37% (45% among films), against a bar of 15% and 90% for predicting no change", "least_change_taken_as_resolved": "57%"}, "mean bond length": {"bar": "missed, with an error in a change of 2.7% among films, against a bar of 2% and 22% for predicting no change", "least_change_taken_as_resolved": "4%"}, "mean coordination number": {"bar": "missed, with an error in a change of 13% (15% among films), against a bar of 10% and 69% for predicting no change", "least_change_taken_as_resolved": "17%"}}}, "atoms_in_the_cell": {"In": 6, "O": 66, "Sn": 21, "W": 5}, "density_g_per_cm3": 6.569, "youngs_modulus_gpa": 78.51, "mean_coordination": 5.781, "mean_bond_length_angstrom": 2.045, "formation_energy_ev_per_atom": -1.815, "static_dielectric_constant": 16.659, "refractive_index": 2.126, "tauc_gap_ev": 2.958, "bulk_modulus_gpa": 91.655, "shear_modulus_gpa": 28.923, "electronic_dielectric_constant": 4.292, "hse06_gap_between_levels_at_gamma_ev": 2.418, "failures": [], "structure_from_the_learned_potential": {"cubic_cell_side_angstrom": 10.905, "positions_angstrom": {"In": [[1.875, 6.865, 5.15], [10.651, 4.648, 4.457], [5.087, 6.071, 2.028], [5.661, 9.686, 1.813], [0.373, 4.321, 9.857], [3.972, 1.207, 5.707]], "O": [[3.935, 6.096, 6.403], [9.443, 4.5, 10.885], [3.723, 3.424, 5.879], [3.253, 7.634, 3.879], [10.497, 8.359, 8.29], [4.386, 4.202, 1.126], [2.194, 7.811, 6.994], [0.813, 8.996, 4.706], [5.202, 10.068, 10.673], [7.118, 7.474, 10.071], [10.517, 0.474, 5.3], [2.985, 2.623, 2.877], [1.421, 5.356, 6.736], [2.975, 6.256, 1.437], [10.75, 3.194, 5.91], [1.221, 8.926, 0.89], [5.194, 0.89, 7.32], [5.838, 9.333, 5.47], [7.64, 0.428, 5.845], [7.886, 2.203, 0.379], [2.682, 8.349, 9.446], [8.966, 10.363, 0.097], [7.04, 5.205, 2.011], [6.564, 4.683, 10.52], [0.984, 3.778, 0.916], [9.63, 7.279, 10.526], [1.725, 4.885, 3.907], [2.017, 1.555, 6.255], [1.037, 10.342, 7.288], [6.465, 3.809, 5.239], [8.69, 5.802, 8.163], [9.557, 4.134, 2.719], [6.595, 2.663, 2.726], [2.061, 0.392, 3.827], [1.193, 6.183, 9.616], [4.476, 6.45, 9.226], [6.961, 0.25, 8.983], [10.381, 1.273, 2.187], [6.176, 7.62, 3.355], [3.11, 10.155, 5.883], [8.875, 6.981, 2.268], [4.943, 0.89, 3.99], [3.146, 4.325, 8.574], [10.393, 1.943, 10.315], [6.484, 6.366, 5.787], [2.913, 0.402, 8.892], [0.992, 2.855, 8.501], [8.66, 5.069, 5.076], [10.647, 6.739, 4.815], [4.741, 1.248, 1.293], [5.024, 7.848, 0.993], [7.232, 10.343, 2.817], [1.963, 0.799, 1.084], [0.506, 10.316, 10.028], [3.613, 9.873, 2.257], [0.622, 7.133, 2.496], [5.206, 2.518, 9.887], [4.641, 5.168, 3.885], [7.567, 8.551, 7.277], [9.703, 0.784, 8.039], [10.159, 9.466, 2.67], [8.559, 8.291, 4.653], [4.932, 9.299, 8.198], [8.296, 2.933, 7.505], [5.827, 4.535, 7.457], [8.473, 2.259, 4.382]], "Sn": [[4.878, 0.64, 9.344], [2.882, 9.516, 7.776], [10.725, 10.601, 1.053], [6.026, 2.972, 0.841], [0.634, 8.174, 9.97], [2.466, 4.406, 2.089], [9.253, 1.754, 6.233], [8.62, 0.988, 9.805], [5.015, 4.483, 9.263], [7.73, 4.064, 3.608], [7.773, 4.7, 6.858], [8.702, 7.697, 8.688], [1.725, 3.428, 6.721], [8.196, 6.026, 0.43], [0.754, 0.868, 8.749], [2.652, 6.295, 8.208], [6.579, 10.276, 7.168], [9.916, 2.885, 1.194], [2.493, 8.086, 2.164], [5.17, 8.175, 9.917], [6.956, 0.985, 3.951]], "W": [[6.842, 7.935, 4.952], [4.87, 4.806, 5.609], [3.212, 0.909, 2.292], [10.072, 7.79, 3.307], [1.222, 10.6, 5.321]]}}, "structure_relaxed_by_dft": {"cubic_cell_side_angstrom": 10.924, "positions_angstrom": {"In": [[1.894, 6.873, 5.145], [10.656, 4.681, 4.479], [5.078, 6.055, 1.967], [5.641, 9.683, 1.825], [0.33, 4.441, 9.937], [3.913, 1.224, 5.763]], "O": [[3.9, 6.063, 6.372], [9.417, 4.461, 10.917], [3.672, 3.415, 5.839], [3.276, 7.604, 3.845], [10.482, 8.379, 8.333], [4.398, 4.184, 1.059], [2.228, 7.824, 7.003], [0.848, 9.034, 4.649], [5.254, 10.085, 10.694], [7.078, 7.508, 10.194], [10.537, 0.466, 5.336], [3.045, 2.664, 2.889], [1.371, 5.394, 6.779], [2.942, 6.201, 1.419], [10.798, 3.185, 5.9], [1.271, 8.94, 0.852], [5.228, 0.873, 7.303], [5.878, 9.349, 5.457], [7.67, 0.438, 5.847], [7.88, 2.138, 0.348], [2.749, 8.372, 9.464], [9.067, 10.276, 0.03], [7.05, 5.256, 2.037], [6.584, 4.67, 10.538], [0.949, 3.777, 0.939], [9.653, 7.21, 10.542], [1.715, 4.887, 3.929], [1.973, 1.536, 6.593], [1.035, 10.272, 7.295], [6.457, 3.793, 5.234], [8.615, 5.838, 8.213], [9.562, 4.14, 2.731], [6.636, 2.673, 2.699], [2.133, 0.54, 4.005], [1.232, 6.244, 9.633], [4.494, 6.442, 9.207], [7.019, 0.246, 8.963], [10.312, 1.245, 2.226], [6.178, 7.712, 3.203], [3.13, 10.183, 5.916], [8.945, 6.974, 2.267], [4.929, 0.945, 4.03], [3.157, 4.311, 8.548], [10.442, 1.821, 10.432], [6.436, 6.392, 5.656], [2.968, 0.386, 8.922], [0.891, 2.951, 8.593], [8.665, 5.097, 5.096], [10.692, 6.775, 4.819], [4.736, 1.245, 1.305], [4.784, 7.888, 0.994], [7.206, 10.377, 2.838], [1.924, 0.744, 1.252], [0.613, 10.375, 9.998], [3.614, 9.914, 2.369], [0.664, 7.166, 2.492], [5.218, 2.504, 9.865], [4.642, 5.146, 3.838], [7.605, 8.573, 7.336], [9.773, 0.832, 8.038], [10.223, 9.484, 2.606], [8.564, 8.291, 4.626], [4.975, 9.317, 8.208], [8.303, 2.963, 7.49], [5.823, 4.578, 7.44], [8.487, 2.278, 4.392]], "Sn": [[4.941, 0.616, 9.325], [2.925, 9.527, 7.795], [10.813, 10.682, 1.006], [6.029, 2.933, 0.812], [0.654, 8.236, 9.966], [2.444, 4.396, 2.11], [9.273, 1.779, 6.237], [8.685, 0.927, 9.822], [5.033, 4.476, 9.268], [7.741, 4.079, 3.618], [7.771, 4.728, 6.867], [8.686, 7.73, 8.769], [1.7, 3.472, 6.819], [8.201, 6.021, 0.448], [0.828, 0.909, 8.682], [2.667, 6.295, 8.2], [6.63, 10.279, 7.158], [9.912, 2.861, 1.214], [2.552, 8.077, 2.109], [5.115, 8.189, 9.937], [6.954, 1.011, 3.965]], "W": [[6.827, 7.958, 4.834], [4.862, 4.787, 5.568], [3.257, 0.918, 2.387], [10.127, 7.827, 3.294], [1.215, 10.6, 5.376]]}}, "run_times": ["r²SCAN response to a field in our DFT code, 4 runs (98 to 103 atoms): 30 to 35 s each on one H100."]}